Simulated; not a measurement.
{"formula": "PuTeCl", "space_group": "P2_1/m", "property": "band gap", "method": {"name": "HSE06, without phonons or spin–orbit coupling", "program": "dft", "known_error": "We have no test on such magnets, and in our tests on four magnetic dioxides of actinides HSE06 missed the measured gap by 0.3 eV on average."}, "notes": ["Whether the gap is direct is judged in the zone of the magnetic cell, which is twice as large as the crystal's primitive cell and folds its bands.", "Spin–orbit coupling, which is left out, splits a partly filled f shell, and may change this gap markedly.", "The remaining notes are on the crystal's structure and ground state.", "A partly filled 5f shell has several states in r²SCAN, and a calculation can end in one that is up to 0.1 eV per atom above the lowest, with another gap and another ranking of the magnetic orders.", "r²SCAN puts the filled 5f levels of plutonium too high and the empty ones too low, so the real gap may be much wider than r²SCAN's.", "r²SCAN+rVV10 can choose the wrong magnetic order, or give one to a crystal that really has none."], "caution": "The crystal's structure or ground state is in some doubt; see the notes after the results.", "values": {"band_gap_eV": 1.87, "gap_type": "direct", "least_direct_gap_eV": 1.87, "band_gap_with_spin_orbit_eV": null}, "structure": {"cell": {"a": 6.126, "b": 4.535, "c": 7.426, "beta": 109.89}, "sites": [["Pu", "2e", 0.1692, 0.25, 0.294], ["Te", "2e", 0.7108, 0.25, 0.392], ["Cl", "2e", 0.792, 0.25, 0.9243]], "relaxed_in": "r²SCAN+rVV10", "starting_structure": "a calculated one from the Alexandria database"}, "ground_state": {"method": "r²SCAN+rVV10", "program": "dft", "energy_above_hull_meV_per_atom": 49, "band_gap_eV": 0.61, "band_gap_with_spin_orbit_eV": 0.53, "magnetic_order": "antiferromagnetic"}, "notes_on_the_results": {"notes": ["HSE06 with spin–orbit coupling isn't set up here for magnets. The change that the coupling makes in r²SCAN+rVV10 would leave a gap of 1.79 eV, but what it does to this partly filled shell there needn't hold in HSE06.", "The remaining notes are on the crystal's structure and ground state.", "The crystal's relaxation moved far from the starting structure.", "The crystal's strongest bonds, judged by their lengths, formed layers before its relaxation, and now form a three-dimensional network.", "The crystal lies 49 meV per atom above another structure of this formula, one built by analogy in space group P4/nmm.", "The ground state's moments on plutonium are the spins alone, without the orbital moments that spin–orbit coupling brings. The real moments on plutonium, and their order, may be quite different, or they may vanish.", "In its magnetic order, a distortion strains the crystal by up to 2.5% and shifts atoms by up to 0.05 Å, which is averaged out in the structure that is given."]}, "run_times": {"this_property": ["HSE06 single point with band energies, 2 runs (12 atoms, 24 k-points, bands at 5 k-points, spin-polarised): 28 to 75 min each on 16 vCPUs (Intel Xeon).", "PBEsol+U single point, 2 runs (12 atoms, 8 k-points, spin-polarised): 26 s to 5.0 min each on 4 vCPUs (Intel Xeon).", "PBEsol+U search for the lowest filling of the orbitals (12 atoms, 8 k-points, spin-polarised, light settings): 5.5 min on 4 vCPUs (Intel Xeon).", "Together these used 28 vCPU-hours."]}}